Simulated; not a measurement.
{"formula": "Ba3GeSe4", "space_group": "Pmn2_1", "property": "infrared spectrum", "method": {"name": "r²SCAN+rVV10, from the harmonic vibrations at Γ and the Born charges, with the response to a field in r²SCAN", "program": "dft", "known_error": "In our tests of r²SCAN on 200 measured infrared and Raman lines of 41 crystals, half of the frequencies were within 1.6% and nine in ten within 7%, soft ones worst, but no intensity was compared with a measurement."}, "notes": ["By symmetry, the optical modes are 10A2, seen in Raman spectra alone; and 13A1 + 9B1 + 13B2, seen in both Raman and infrared spectra.", "Only a few kinds of bond are examined in naming a mode's motion, so it may also stretch others.", "The lines are at their harmonic, transverse frequencies, and a negative one is imaginary. Stability away from Γ wasn't calculated. Intensities are areas, averaged over directions and for a mole of the formula as it's written. A relative one has the largest as 100, and is null where symmetry forbids the line. Brackets give the direction of the field that is absorbed. Only the main shares of the kinetic energy are given.", "The remaining notes are on the crystal's structure and ground state.", "The gap in r²SCAN+rVV10 is typically 20 to 30% too narrow, by our tests."], "caution": "Some of these results are doubtful; see the notes after them.", "values": {"infrared_active_lines": 35, "strongest_line_cm-1": null, "as_calculated_for_the_unstable_structure": {"strongest_line_cm-1": null, "its_intensity_km_per_mol": null, "total_intensity_km_per_mol": 1602, "highest_polar_longitudinal_frequency_cm-1": 214, "lines": [{"frequency_cm-1": -50, "symmetry": "B1 (∥ a)", "relative_intensity": 100, "raman_active": true, "kinetic_energy": "Ge 65%, Se 35%"}, {"frequency_cm-1": -45, "symmetry": "A2", "relative_intensity": null, "raman_active": true, "kinetic_energy": "Ge 59%, Se 41%"}, {"frequency_cm-1": 30, "symmetry": "A2", "relative_intensity": null, "raman_active": true, "kinetic_energy": "Ba 63%, Se 37%"}, {"frequency_cm-1": 34, "symmetry": "B1 (∥ a)", "relative_intensity": 2, "raman_active": true, "kinetic_energy": "Ba 65%, Se 34%"}, {"frequency_cm-1": 35, "symmetry": "B2 (∥ b)", "relative_intensity": 0, "raman_active": true, "kinetic_energy": "Ba 53%, Se 38%"}, {"frequency_cm-1": 35, "symmetry": "A1 (∥ c)", "relative_intensity": 0, "raman_active": true, "kinetic_energy": "Ba 52%, Se 39%"}, {"frequency_cm-1": 47, "symmetry": "A2", "relative_intensity": null, "raman_active": true, "kinetic_energy": "Ba 64%, Se 35%"}, {"frequency_cm-1": 48, "symmetry": "A1 (∥ c)", "relative_intensity": 1, "raman_active": true, "kinetic_energy": "Ba 52%, Se 39%"}, {"frequency_cm-1": 49, "symmetry": "B2 (∥ b)", "relative_intensity": 0, "raman_active": true, "kinetic_energy": "Ba 54%, Se 39%"}, {"frequency_cm-1": 50, "symmetry": "A1 (∥ c)", "relative_intensity": 0, "raman_active": true, "kinetic_energy": "Se 52%, Ge 24%, Ba 23%"}, {"frequency_cm-1": 52, "symmetry": "B2 (∥ b)", "relative_intensity": 0, "raman_active": true, "kinetic_energy": "Se 53%, Ge 27%, Ba 20%"}, {"frequency_cm-1": 60, "symmetry": "A2", "relative_intensity": null, "raman_active": true, "kinetic_energy": "Ba 41%, Se 40%, Ge 18%"}, {"frequency_cm-1": 69, "symmetry": "A1 (∥ c)", "relative_intensity": 8, "raman_active": true, "kinetic_energy": "Ba 47%, Se 38%"}, {"frequency_cm-1": 70, "symmetry": "B2 (∥ b)", "relative_intensity": 11, "raman_active": true, "kinetic_energy": "Ba 43%, Se 38%, Ge 18%"}, {"frequency_cm-1": 71, "symmetry": "B1 (∥ a)", "relative_intensity": 1, "raman_active": true, "kinetic_energy": "Ba 63%, Se 36%"}, {"frequency_cm-1": 74, "symmetry": "A2", "relative_intensity": null, "raman_active": true, "kinetic_energy": "Ba 68%, Se 30%"}, {"frequency_cm-1": 82, "symmetry": "A1 (∥ c)", "relative_intensity": 6, "raman_active": true, "kinetic_energy": "Ba 57%, Se 37%"}, {"frequency_cm-1": 83, "symmetry": "B2 (∥ b)", "relative_intensity": 0, "raman_active": true, "kinetic_energy": "Ba 66%, Se 28%"}, {"frequency_cm-1": 86, "symmetry": "B1 (∥ a)", "relative_intensity": 0, "raman_active": true, "kinetic_energy": "Ba 67%, Se 23%"}, {"frequency_cm-1": 89, "symmetry": "B2 (∥ b)", "relative_intensity": 3, "raman_active": true, "kinetic_energy": "Se 51%, Ba 47%"}, {"frequency_cm-1": 93, "symmetry": "A1 (∥ c)", "relative_intensity": 0, "raman_active": true, "kinetic_energy": "Se 85%"}, {"frequency_cm-1": 96, "symmetry": "A1 (∥ c)", "relative_intensity": 3, "raman_active": true, "kinetic_energy": "Ba 86%"}, {"frequency_cm-1": 102, "symmetry": "B1 (∥ a)", "relative_intensity": 56, "raman_active": true, "kinetic_energy": "Ba 60%, Se 29%"}, {"frequency_cm-1": 102, "symmetry": "A2", "relative_intensity": null, "raman_active": true, "kinetic_energy": "Ba 58%, Se 35%"}, {"frequency_cm-1": 120, "symmetry": "B2 (∥ b)", "relative_intensity": 23, "raman_active": true, "kinetic_energy": "Se 64%, Ba 36%"}, {"frequency_cm-1": 120, "symmetry": "A1 (∥ c)", "relative_intensity": 19, "raman_active": true, "kinetic_energy": "Se 64%, Ba 36%"}, {"frequency_cm-1": 123, "symmetry": "B1 (∥ a)", "relative_intensity": 0, "raman_active": true, "kinetic_energy": "Se 76%, Ba 24%"}, {"frequency_cm-1": 125, "symmetry": "A2", "relative_intensity": null, "raman_active": true, "kinetic_energy": "Se 67%, Ba 33%"}, {"frequency_cm-1": 126, "symmetry": "B2 (∥ b)", "relative_intensity": 55, "raman_active": true, "kinetic_energy": "Se 66%, Ba 34%"}, {"frequency_cm-1": 126, "symmetry": "A1 (∥ c)", "relative_intensity": 61, "raman_active": true, "kinetic_energy": "Se 67%, Ba 33%"}, {"frequency_cm-1": 128, "symmetry": "B1 (∥ a)", "relative_intensity": 4, "raman_active": true, "kinetic_energy": "Se 73%, Ba 27%"}, {"frequency_cm-1": 130, "symmetry": "A2", "relative_intensity": null, "raman_active": true, "kinetic_energy": "Se 67%, Ba 33%"}, {"frequency_cm-1": 131, "symmetry": "B2 (∥ b)", "relative_intensity": 0, "raman_active": true, "kinetic_energy": "Se 57%, Ba 43%"}, {"frequency_cm-1": 131, "symmetry": "A1 (∥ c)", "relative_intensity": 0, "raman_active": true, "kinetic_energy": "Se 68%, Ba 32%"}, {"frequency_cm-1": 131, "symmetry": "B2 (∥ b)", "relative_intensity": 1, "raman_active": true, "kinetic_energy": "Se 66%, Ba 34%"}, {"frequency_cm-1": 136, "symmetry": "B1 (∥ a)", "relative_intensity": 2, "raman_active": true, "kinetic_energy": "Se 84%, Ba 16%"}, {"frequency_cm-1": 138, "symmetry": "A1 (∥ c)", "relative_intensity": 6, "raman_active": true, "kinetic_energy": "Se 80%, Ba 19%", "motion": "bends GeSe₂ groups"}, {"frequency_cm-1": 139, "symmetry": "B2 (∥ b)", "relative_intensity": 6, "raman_active": true, "kinetic_energy": "Se 79%, Ba 19%", "motion": "bends GeSe₂ groups"}, {"frequency_cm-1": 139, "symmetry": "A2", "relative_intensity": null, "raman_active": true, "kinetic_energy": "Se 69%, Ba 31%", "motion": "turns GeSe₂ groups"}, {"frequency_cm-1": 145, "symmetry": "B1 (∥ a)", "relative_intensity": 39, "raman_active": true, "kinetic_energy": "Se 70%, Ba 26%"}, {"frequency_cm-1": 154, "symmetry": "A2", "relative_intensity": null, "raman_active": true, "kinetic_energy": "Se 79%", "motion": "turns GeSe₂ groups"}, {"frequency_cm-1": 182, "symmetry": "A1 (∥ c)", "relative_intensity": 35, "raman_active": true, "kinetic_energy": "Ge 62%, Se 37%", "motion": "stretches Ge–Se antisymmetrically"}, {"frequency_cm-1": 185, "symmetry": "B2 (∥ b)", "relative_intensity": 34, "raman_active": true, "kinetic_energy": "Ge 61%, Se 39%", "motion": "stretches Ge–Se antisymmetrically"}, {"frequency_cm-1": 202, "symmetry": "A1 (∥ c)", "relative_intensity": 13, "raman_active": true, "kinetic_energy": "Ge 58%, Se 42%", "motion": "stretches Ge–Se symmetrically"}, {"frequency_cm-1": 204, "symmetry": "B2 (∥ b)", "relative_intensity": 12, "raman_active": true, "kinetic_energy": "Ge 59%, Se 41%", "motion": "stretches Ge–Se symmetrically"}]}}, "structure": {"cell": {"a": 12.84, "b": 6.528, "c": 6.527}, "sites": [["Ba", "2a", 0, 0.2437, 0], ["Ba", "4b", 0.25, 0.2484, 0.4942], ["Ge", "2a", 0, 0.7837, 0.4587], ["Se", "2a", 0, 0.1672, 0.4966], ["Se", "2a", 0, 0.7482, 0.0749], ["Se", "4b", 0.244, 0.7489, 0.4927]], "relaxed_in": "r²SCAN+rVV10", "starting_structure": "a calculated one from the Alexandria database"}, "ground_state": {"method": "r²SCAN+rVV10", "program": "dft", "energy_above_hull_meV_per_atom": 90, "magnetic_order": "none"}, "notes_on_the_results": {"notes": ["The mode at 50i cm⁻¹ would give the strongest line if its frequency were real. No line or strength counts as a value, since the structure is unstable.", "The Born charges, as means over directions and each element's atoms, are 2.55 for Ba, 2.24 for Ge and −2.48 for Se. A line's dipole needn't follow from the mean Born charges, since their principal values run from 1.07 to 3.25 for Ge and from −3.35 to −1.85 for Se.", "An imaginary frequency means that in r²SCAN+rVV10 the crystal would distort along that vibration. Moving the atoms along the vibration at 50i cm⁻¹ would lower the space group to Pc."]}, "run_times": {"this_property": ["r²SCAN+rVV10 finite-difference Γ-point phonons with their ground state (16 atoms, 36 k-points): 4.4 min on 16 vCPUs (Intel Xeon).", "r²SCAN DFPT permittivity and Born charges with their ground state (16 atoms, 36 k-points, further k-points of its own for the field's response): 1.7 min on 16 vCPUs (Intel Xeon).", "Together these used 99 vCPU-minutes."]}}